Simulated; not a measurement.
{"material": "amorphous Sn₅₅Zn₄₅ oxide", "family": "amorphous oxide semiconductors", "design": {"base": "Sn", "second": "Zn", "second_percent": 45, "third": null, "third_percent": 0, "fourth": null, "fourth_percent": 0}, "nominal_atomic_percent": {"O": 60.78, "Sn": 21.57, "Zn": 17.65}, "method": "The learned potential PET-MAD-S 1.6 cooled 6 melts of about 102 atoms (starting temperature 3200 to 3400 K) at 70 to 220 K/ps, with its pressure corrected to DFT's, to 45% of their starting temperature, and then to 300 K in a few ps. r²SCAN+rVV10 then relaxed each glass's atoms and volume at 0 K. Springs kept the hot anions from pairing. So fast a quench leaves more disorder than a real glass has, and the composition may really crystallise or unmix. VASP then calculated the cells in r²SCAN+rVV10 at one k-point, without spin. A cell counts as relaxed if no force is over 0.15 eV/Å. A learned potential proposes how the ions follow a strain or a field, and directions in which it slides are pinned. That can leave one cell's modulus a fifth too high. The moduli are Voigt's averages, an upper bound. Neighbours are counted within 1.32 times the cation's usual distance to its three nearest anions, and their means are over the cations. The mean bond length averages each kind of bond's median. The formation energy is from the elements' crystals and molecules, whose runs had their own cutoff and k-meshes, with no correction. The electrons' responses are plain r²SCAN's. ε∞ is from our DFT code, by perturbation theory on a 3×3×3 mesh, with the cells as VASP had relaxed them. The ions' part of κ is VASP's, with Born charges from a finite field at one k-point. The spectrum is VASP's, of independent electrons on a 3×3×3 mesh, with the empty bands raised by HSE06's shift. Tauc's line is fitted where α is 30,000 to 200,000 per cm, and no gap is given where it ends well below the cells' lowest transitions. The index is at 633 nm, from our DFT code's ε∞, with that spectrum's dispersion.", "check_against_measurements": {"summary": "Against measurements on dense films and bulk glasses of oxides and oxynitrides, this method's mean error, and its root-mean-square error in a change, were: density 1% low and 5% (45 cases); Young's modulus 18% low and 21% (29 cases); index 1% high and 3% (34 cases); dielectric constant κ 3% low and 37% (76 cases); Tauc gap 13% low and 23% (31 cases, and 1 with no value). Over amorphous materials of all sorts, they were 1% high and 2% for 50 bond lengths, and 1% high and 13% for 53 coordination numbers. No formation energy or thermal conductivity was compared. Those cases had ε∞ from VASP's finite field at one k-point, so the index and κ with our DFT code's ε∞ haven't been compared with measurements.", "properties": {"density": {"bar": "met", "least_change_taken_as_resolved": "12%"}, "Young's modulus": {"bar": "missed, with an error in a change of 21% (23% among films), against a bar of 11% and 64% for predicting no change", "least_change_taken_as_resolved": "26%"}, "refractive index": {"bar": "missed, with an error in a change of 4.1% among films, against a bar of 3.5% and 19% for predicting no change", "least_change_taken_as_resolved": "7%"}, "dielectric constant κ": {"bar": "missed, with an error in a change of 37% (45% among films), against a bar of 15% and 90% for predicting no change", "least_change_taken_as_resolved": "57%"}, "mean bond length": {"bar": "missed, with an error in a change of 2.7% among films, against a bar of 2% and 22% for predicting no change", "least_change_taken_as_resolved": "4%"}, "mean coordination number": {"bar": "missed, with an error in a change of 13% (15% among films), against a bar of 10% and 69% for predicting no change", "least_change_taken_as_resolved": "17%"}}}, "density_g_per_cm3": {"mean": 6.336, "standard_error": 0.038, "cells": 6}, "youngs_modulus_gpa": {"mean": 117.114, "standard_error": 2.613, "cells": 6}, "refractive_index": {"mean": 2.143, "standard_error": 0.016, "cells": 4}, "static_dielectric_constant": {"mean": 15.492, "standard_error": 0.653, "cells": 4}, "mean_coordination": {"mean": 5.275, "standard_error": 0.037, "cells": 6}, "mean_bond_length_angstrom": {"mean": 2.048, "standard_error": 0.003, "cells": 6}, "formation_energy_ev_per_atom": {"mean": -1.696, "standard_error": 0.003, "cells": 6}, "reuss_lower_bound_on_youngs_modulus_gpa": 109.307, "neighbours": {"O": {"Sn": {"number": 2.062, "median_distance_angstrom": 2.067}, "Zn": {"number": 1.341, "median_distance_angstrom": 2.019}}, "Sn": {"O": {"number": 5.811, "median_distance_angstrom": 2.067}}, "Zn": {"O": {"number": 4.62, "median_distance_angstrom": 2.019}}}, "notes_on_the_results": {"remarks": ["1 of the 6 melts showed Bragg peaks at first, and ended amorphous only when cooled again, faster.", "HSE06's highest filled and lowest empty levels at Γ, which may be a defect's, lie 2.34, 1.93, 2.11, 2.33 eV apart in the cells. It puts the six levels on each side of the gap 1.20 eV further apart, on average, than r²SCAN does.", "No Tauc gap is given, since the fitted line ends below the cells' lowest transitions.", "The cells' own indices are 2.105, 2.179, 2.156, 2.131, and those cells' mean density is 6.318 g/cm³."]}, "run_times": ["melt and quench on the learned potential PET-MAD-S 1.6, 6 runs (102 atoms): 6,134 to 10,023 s each on 4 vCPUs (AMD EPYC, Intel Xeon).", "r²SCAN response to a field in our DFT code, 4 runs (102 atoms): 28 to 35 s each on one H100."]}